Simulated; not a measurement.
{"formula": "Cd5TeS4", "space_group": "R3m", "property": "Raman spectrum", "method": {"name": "harmonic modes at Γ, from force constants by displacements in r²SCAN+rVV10, and Born charges and Raman tensors by perturbation theory in r²SCAN, with Placzek's formula for a powder's areas at 532 nm and 300 K, off resonance", "program": "The DFT code, with our own scripts for the modes, their symmetries and their areas", "known_error": "In our tests on 40 insulators, half of 110 measured Raman lines were met within 1.4%, and nine in ten within 7%."}, "notes": ["Strongest means of largest area. Widths aren't calculated, and a narrow line may stand taller.", "Only a few kinds of bond are examined in naming a mode's motion, so it may also stretch others.", "Polar modes are given at their transverse frequencies, with only the Raman area that is scattered within about 15 cm⁻¹ of those. Their longitudinal and oblique waves scatter at other frequencies, and are left out of the lines, the total and the shares.", "Stability away from Γ wasn't calculated.", "The remaining notes are on the crystal's structure and ground state.", "With spin–orbit coupling a gap in r²SCAN+rVV10 is usually too narrow, so it needn't be nearer the real one than the gap without."], "caution": "Some of these results are doubtful; see the notes after them.", "values": {"lines_allowed_by_symmetry": 18, "strongest_line_cm-1": null, "strongest_line_percent_of_area": null, "strongest_line_efficiency_1e-9_per_cm_per_sr": null, "total_efficiency_1e-9_per_cm_per_sr": null, "lines": [{"frequency_cm-1": 21, "symmetry": "E", "area_percent_of_strongest": null, "kinetic_energy_and_motion": "Cd 63%, Te 28%"}, {"frequency_cm-1": 28, "symmetry": "E", "area_percent_of_strongest": null, "kinetic_energy_and_motion": "Cd 77%, S 18%"}, {"frequency_cm-1": 34, "symmetry": "E", "area_percent_of_strongest": null, "kinetic_energy_and_motion": "Cd 81%, S 17%"}, {"frequency_cm-1": 39, "symmetry": "E", "area_percent_of_strongest": null, "kinetic_energy_and_motion": "Cd 83%, S 17%"}, {"frequency_cm-1": 73, "symmetry": "A1", "area_percent_of_strongest": null, "kinetic_energy_and_motion": "Cd 68%, Te 23%"}, {"frequency_cm-1": 81, "symmetry": "A1", "area_percent_of_strongest": null, "kinetic_energy_and_motion": "Cd 84%, S 16%"}, {"frequency_cm-1": 123, "symmetry": "A1", "area_percent_of_strongest": null, "kinetic_energy_and_motion": "Cd 90%"}, {"frequency_cm-1": 127, "symmetry": "A1", "area_percent_of_strongest": null, "kinetic_energy_and_motion": "Cd 95%"}, {"frequency_cm-1": 155, "symmetry": "E", "area_percent_of_strongest": null, "kinetic_energy_and_motion": "Cd 51%, Te 49%"}, {"frequency_cm-1": 168, "symmetry": "A1", "area_percent_of_strongest": null, "kinetic_energy_and_motion": "Te 55%, Cd 42%"}, {"frequency_cm-1": 224, "symmetry": "E", "area_percent_of_strongest": null, "kinetic_energy_and_motion": "S 78%, Cd 21%; stretches Cd–S"}, {"frequency_cm-1": 230, "symmetry": "E", "area_percent_of_strongest": null, "kinetic_energy_and_motion": "S 81%, Cd 19%; stretches Cd–S"}, {"frequency_cm-1": 236, "symmetry": "E", "area_percent_of_strongest": null, "kinetic_energy_and_motion": "S 82%, Cd 18%; stretches Cd–S"}, {"frequency_cm-1": 242, "symmetry": "E", "area_percent_of_strongest": null, "kinetic_energy_and_motion": "S 83%, Cd 17%; stretches Cd–S"}, {"frequency_cm-1": 243, "symmetry": "A1", "area_percent_of_strongest": null, "kinetic_energy_and_motion": "S 79%, Cd 19%; stretches Cd–S"}, {"frequency_cm-1": 292, "symmetry": "A1", "area_percent_of_strongest": null, "kinetic_energy_and_motion": "S 85%, Cd 15%; stretches Cd–S"}, {"frequency_cm-1": 294, "symmetry": "A1", "area_percent_of_strongest": null, "kinetic_energy_and_motion": "S 90%; stretches Cd–S"}, {"frequency_cm-1": 296, "symmetry": "A1", "area_percent_of_strongest": null, "kinetic_energy_and_motion": "S 91%; stretches Cd–S"}], "optical_modes_by_where_symmetry_allows_them": {"Raman and infrared": "9A1 + 9E"}, "mean_electronic_permittivity": null}, "structure": {"cell": {"a": 4.226, "c": 51.896}, "sites": [["Cd", "3a", 0, 0, 0], ["Cd", "3a", 0, 0, 0.1909], ["Cd", "3a", 0, 0, 0.3966], ["Cd", "3a", 0, 0, 0.5883], ["Cd", "3a", 0, 0, 0.7938], ["Te", "3a", 0, 0, 0.6425], ["S", "3a", 0, 0, 0.0485], ["S", "3a", 0, 0, 0.2399], ["S", "3a", 0, 0, 0.4456], ["S", "3a", 0, 0, 0.8427]], "relaxed_in": "r²SCAN+rVV10", "starting_structure": "a calculated one from the Alexandria database"}, "ground_state": {"method": "r²SCAN+rVV10", "program": "dft", "energy_above_hull_meV_per_atom": 33, "magnetic_order": "none"}, "notes_on_the_results": {"notes": ["In r²SCAN+rVV10 the crystal has almost no gap, so any laser would be in resonance.", "In r²SCAN+rVV10 the least direct gap is only 0.15 eV, under our limit of 0.3 eV, below which the response to a field may not be converged.", "In r²SCAN+rVV10 the least direct gap is only 0.15 eV, under our limit of 0.7 eV, below which a response of third order depends strongly on the gap, and may not be converged. So the lines' areas, the permittivity and any longitudinal frequency are unsettled, and nothing that rests on them counts as a value.", "Its lines under 50 cm⁻¹ aren't counted among the strongest, in the shares or in the efficiencies. They lie close to the laser's own line, and their areas go nearly as the inverse square of an unsure frequency. As calculated, and in percent of the strongest line above 50 cm⁻¹, those areas are under 1 at 21, under 1 at 28, under 1 at 34 and under 1 at 39 cm⁻¹.", "By the unsettled areas, the line of largest area above 50 cm⁻¹, at 292 cm⁻¹ and of symmetry A1, has an efficiency of 44618 × 10⁻⁹ per cm and steradian, and 32% of the area of all the transverse lines above 50 cm⁻¹. Together, they have 138636 × 10⁻⁹ per cm and steradian.", "The line at 127 cm⁻¹ is 80% as strong as the strongest, so the calculation's error could make them change places.", "In the vibration at 292 cm⁻¹, with the largest move of an atom taken as 0.1 Å, the first-order changes of length include −0.11 to +0.12 Å for Cd–S (2.52 to 2.56 Å long, and changing most at 2.54).", "For the three strongest lines above 50 cm⁻¹ by the unsettled areas, the sites with at least 15% of the kinetic energy are: S2 (41%) and S3 (34%) in the A1 line at 292 cm⁻¹; Cd4 (39%) and Cd1 (31%) in the A1 line at 127 cm⁻¹; Cd2 (33%) and Cd3 (30%) in the A1 line at 81 cm⁻¹. An element's sites are numbered in the structure's order.", "With a least direct gap of only 0.15 eV in r²SCAN+rVV10, the Raman strengths are rough, and in our test a gap of 1.2 eV gave ZnO the wrong strongest line. They grow fast as a gap narrows, so any error in the gap shows in them, and a laser of 2.33 eV that is near the real gap, or above it, gives other strengths, by resonance.", "Spin–orbit coupling, which this spectrum leaves out, closes the crystal's calculated gap, and if it closes the real one these values don't hold.", "The remaining notes are on the crystal's structure and ground state.", "Another structure of this formula, one from the Materials Project in space group I-4m2, lies 10 meV per atom below the crystal.", "In r²SCAN+rVV10, a gap as narrow as this crystal's is often half the real one, or less."]}, "run_times": {"this_property": ["r²SCAN+rVV10 finite-difference Γ-point phonons with their ground state (10 atoms, 169 k-points): 2.1 min on 16 vCPUs (AMD EPYC).", "r²SCAN+rVV10 finite-difference Γ-point phonons with their ground state (10 atoms, 675 k-points): 4.8 min on 16 vCPUs (AMD EPYC).", "r²SCAN DFPT permittivity and Born charges with their ground state (10 atoms, 169 k-points, 2,888-point k-mesh for the density and further k-points of its own for the field's response): 1.9 min on 16 vCPUs (AMD EPYC).", "r²SCAN DFPT Raman tensors and χ⁽²⁾ with their ground state (10 atoms, 49 k-points, 1,323-point k-mesh for the density and further k-points of its own for the field's response): 21 min on 16 vCPUs (AMD EPYC).", "Together these used 8.1 vCPU-hours."]}}